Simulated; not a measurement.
{"formula": "CaRhSbO6", "space_group": "P-31c", "property": "magnetic moments under pressure", "method": {"name": "r²SCAN, from cells of slightly less and more volume with the shape and atoms relaxed, at 0 K", "program": "dft", "known_error": "In our tests of r²SCAN on three strongly magnetic metals, the net moment's fall with pressure was within 12% of the measured one in two of them, but three times too small in YFe₂, and in 29 crystals whose d ln m/d ln V was 1 or more, another meta-GGA found no magnetic order in half, and typically differed by a factor of two in the rest."}, "notes": ["The values leave out spin–orbit coupling.", "The remaining notes are on the crystal's structure and ground state.", "Without a U, r²SCAN can turn an insulating oxide or halide with moments into a metal.", "The magnetic orders were compared without spin–orbit coupling, which is strong on Rh, and can change which is lowest.", "r²SCAN can give a metal moments that are too large, or that the real one lacks, and can choose the wrong order."], "caution": "The crystal's structure or ground state is in some doubt; see the notes after the results.", "structure": {"cell": {"a": 5.205, "c": 10.005}, "sites": [["Ca", "2b", 0, 0, 0], ["Rh", "2c", "1/3", "2/3", 0.25], ["Sb", "2d", "2/3", "1/3", 0.25], ["O", "12i", 0.0052, 0.3676, 0.1429]], "relaxed_in": "r²SCAN", "starting_structure": "a calculated one from the Alexandria database"}, "values": {"log_moment_slope_with_log_volume": 0.04, "hydrostatic_bulk_modulus_GPa": 97.8}, "ground_state": {"method": "r²SCAN", "program": "dft", "energy_above_hull_meV_per_atom": 102, "magnetic_order": "ferromagnetic", "kind_of_order_is_decided_in_this_method": false}, "notes_on_the_results": {"notes": ["With 2% less and more volume (steps of 0.02 in ln V), and the shape and atoms relaxed, in the same magnetic order, the pressure changes by +2.04 and −1.87 GPa, which is a bulk modulus of 97.8 GPa. Each 1% of volume changes a by 0.13% and c by 0.73%.", "The integral of the spin density's size, which is 0.23 μB per atom, changes by −0.09% when squeezed and by +0.08% when stretched, so d ln m/d ln V is 0.04. The net moment doesn't change.", "The remaining notes are on the crystal's structure and ground state.", "The magnetic order is undecided, since the lowest states are too close to rank with confidence.", "A distortion to a lower symmetry strains the crystal by up to 0.5% and shifts atoms by up to 0.02 Å, which is averaged out in the structure that is given."]}, "run_times": {"this_property": ["r²SCAN relaxation in a fixed cell, 7 runs (18 atoms, 432 k-points, spin-polarised): from 65 s (2 steps) to 2.1 min (7 steps) on 16 vCPUs (AMD EPYC), summing to 11 min."]}}